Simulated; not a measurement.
{"formula": "Ca3NiZn2", "space_group": "Pnma", "property": "Bader charges", "method": {"name": "r²SCAN, with Bader's analysis of the density", "program": "our DFT code", "known_error": "In our tests on over 100 crystals, our DFT code's and VASP's mean charges of an element differed by 0.01 e in the median, and by about 0.3 e at most, in perchlorates, where our DFT code's match a calculation with all the electrons."}, "notes": ["Sites are numbered by element in the order of the structure's list, and are given only where an element's atoms differ by 0.05 e or more.", "A Bader charge is not an oxidation state: in a salt it's usually smaller, and in an alloy it also counts how the atoms share the space.", "Our own script averages the atoms' charges, and gives any maximum of the density on a bond between two like atoms of a non-metal or metalloid to those atoms.", "Electrons between the atoms, as in an electride, count as an atom's unless the density has a maximum there."], "values": {"mean_charges_e": {"Ca": 1.29, "Ni": -1.24, "Zn": -1.31}, "charges_of_unlike_sites_e": {"Zn1": -1.53, "Zn2": -1.09}, "mean_basin_volumes_Å3": {"Ca": 16.9, "Ni": 26.3, "Zn": 36.7}}, "structure": {"cell": {"a": 11.847, "b": 4.164, "c": 12.181}, "sites": [["Ca", "4c", 0.0573, 0.25, 0.1253], ["Ca", "4c", 0.2153, 0.25, 0.7931], ["Ca", "4c", 0.386, 0.25, 0.0523], ["Ni", "4c", 0.1245, 0.25, 0.3668], ["Zn", "4c", 0.294, 0.25, 0.4827], ["Zn", "4c", 0.4675, 0.25, 0.8158]], "relaxed_in": "r²SCAN", "starting_structure": "a calculated one from the Alexandria database"}, "ground_state": {"method": "r²SCAN", "program": "our DFT code", "energy_above_hull_meV_per_atom": 0, "magnetic_order": "none"}, "run_times": {"this_property": ["Our DFT code, r²SCAN single point with Bader charges (24 atoms, 144 k-points): 37 s on 16 vCPUs (AMD EPYC)."]}}